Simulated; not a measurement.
{"formula": "Ba8Bi4OF2", "space_group": "I4/mmm", "property": "surface energy and band edges", "of": {"face": "(1 0 1)", "termination": "half a plane of BaO, with Ba at 0.43 Å beneath it as cut"}, "method": {"name": "r²SCAN+rVV10 on a slab, with HSE06 for the band edges that are marked so", "program": "dft", "known_error": "In our tests on ten faces, ionisation energies were on average 0.4 eV off in HSE06 and 0.8 in r²SCAN, and up to 1.1 and 1.7 too low (MgO), and seven faces' affinities 0.3 and 0.4 eV off on average, and up to 0.9 and 1.2; the surface energy is untested."}, "notes": ["The band edges are the crystal's own, and leave out the face's states in the gap.", "The cut leaves half of one plane on each side, and a face that ends in a whole plane can have very different values.", "The cut breaks 11.9 Ba–Bi (3.67 to 3.78 Å), 2.0 Ba–F (2.74 Å) and 2.0 Ba–O (2.61 to 3.20 Å) bonds per nm², for the two new faces together.", "The slab is bare and stoichiometric. A learned potential (PET-OMat) chose its cut and starting positions, from which r²SCAN+rVV10 relaxed it, with its middle held. A reconstruction may have been missed.", "The remaining notes are on the crystal's structure and ground state.", "Without spin–orbit coupling, the gap in r²SCAN+rVV10 of a compound of Pb, Bi or Po can be far wider than the real one, as it is in PbTe and Bi₂Te₃.", "With spin–orbit coupling a gap in r²SCAN+rVV10 is usually too narrow, so it needn't be nearer the real one than the gap without."], "caution": "Some of these results are doubtful; see the notes after them.", "structure": {"cell": {"a": 5.23, "c": 38.302}, "sites": [["Ba", "4c", 0, 0.5, 0], ["Ba", "4d", 0, 0.5, 0.25], ["Ba", "4e", 0, 0, 0.0836], ["Ba", "4e", 0, 0, 0.3404], ["Bi", "4e", 0, 0, 0.1787], ["Bi", "4e", 0, 0, 0.4329], ["O", "2a", 0, 0, 0], ["F", "4e", 0, 0, 0.2714]], "relaxed_in": "r²SCAN+rVV10", "starting_structure": "a calculated one, made by putting other elements into a structure from the Materials Project or the Crystallography Open Database and relaxing it with the learned potential PET-OMat", "slab": {"atoms": 90, "thickness_A": 15.5, "surface_cell": {"a": 5.23, "b": 38.66, "gamma": 90.0}}}, "values": {"surface_energy_J_per_m2": 0.63, "ionisation_energy_eV": 2.45, "electron_affinity_eV": 1.93, "ionisation_energy_hse06_eV": 2.5, "electron_affinity_hse06_eV": 1.53, "gap_at_face_eV": 0.38, "filled_surface_states_above_valence_top_eV": 0.14, "tensile_surface_stress_averaged_over_directions_N_per_m": 0.3, "outer_atoms_move_out_from_slab_middle_A": {"Ba": 0.06, "O": -0.13}}, "ground_state": {"method": "r²SCAN+rVV10", "program": "dft", "energy_above_hull_meV_per_atom": 7, "magnetic_order": "none"}, "notes_on_the_results": {"notes": ["The values leave out spin–orbit coupling, which takes the crystal's gap from 0.52 to 0.00 eV, and can move both band edges. If it inverts the bands, the real face may have states that cross the gap.", "Another cut of this face gives 0.62 J/m², as the mean of its two sides."]}, "run_times": {"this_property": ["The learned potential PET-OMat, first guess at the structure, which DFT may not use (15 atoms): 8 s on 4 vCPUs (Intel Xeon).", "The learned potential PET-OMat, screening and relaxations of candidate slabs, 4 runs: from 74 s (at most 128 atoms, 1 face) to 5.5 min (at most 128 atoms, 13 faces) on 16 vCPUs, summing to 9.6 min.", "r²SCAN+rVV10 single point, 19 runs: from 15 s (30 atoms, 42 k-points) to 18 min (75 atoms, 33 k-points, cell with vacuum) on 16 vCPUs, summing to 41 min.", "r²SCAN+rVV10 single point, 5 runs (15 atoms): from 18 s (16 k-points, cell with vacuum) to 52 s (84 k-points) on 4 vCPUs, summing to 2.6 min.", "r²SCAN+rVV10 relaxation in a fixed cell, 11 runs (cell with vacuum): from 12 s (15 atoms, 25 k-points, 6 steps) to 11 min (75 atoms, 10 k-points, 9 steps) on 16 vCPUs, summing to 32 min.", "r²SCAN+rVV10 single point with band energies, 5 runs (cell with vacuum): from 63 s (30 atoms, 121 k-points, bands at 17 k-points) to 22 min (150 atoms, 6 k-points, bands at 13 k-points) on 16 vCPUs, summing to 35 min.", "r²SCAN+rVV10 single point with band energies, 2 runs (15 atoms, bands at 1 k-point): 10 s (25 k-points) and 12 s (49 k-points) on 4 vCPUs (AMD EPYC).", "HSE06 single point with band energies (15 atoms, 25 k-points, bands at 1 k-point): 30 s on 16 vCPUs (AMD EPYC).", "HSE06 single point, 3 runs (cell with vacuum): from 36 s (15 atoms, 16 k-points) to 6.0 min (60 atoms, 4 k-points) on 16 vCPUs, summing to 8.3 min.", "Together these used 34 vCPU-hours.", "These runs were for 5 cuts of its faces together."]}}